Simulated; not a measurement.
{"material": "amorphous Al₀.₆Lu₀.₄O₁.₅ on GaSb", "family": "amorphous insulators on silicon, germanium and other cubic channels", "design": {"channel": "GaSb", "host": "Al", "guest": "Lu", "share": 0.4, "nitrogen": 0}, "what": "one cell of amorphous Al₀.₆Lu₀.₄O₁.₅", "formula": "Al28Lu18O69", "method": "Quenched from the melt with the learned potential PET-MAD, which also gave the vibrations, and relaxed with its cell in r²SCAN (our DFT code). The gap with vibrations is from one snapshot, so its difference from the gap at rest is noisy. A gap is at Γ. It passes over one filled level for every 20 anions, and up to as many empty ones that are spread over fewer than ten atoms. The optical permittivity is from r²SCAN in VASP.", "check_against_measurements": {"summary": "This method failed its check, against internal photoemission from one group on 12 channels and photoemission from seven groups on silicon. Between channels, a change in the insulator's conduction edge over the channel's valence edge was 0.68 eV off (root mean square), where 0.5 was allowed and predicting no change gives 0.70. A change of insulator was 0.69 eV off for electrons, against 0.64, and 0.87 for holes, against 0.92. Without silica, both were about twice as far off as predicting no change. Against internal photoemission, the conduction edges of insulators other than silica lay 0.5 eV too low on silicon, on average, and 0.5 eV too high on germanium. Barriers for holes were 0.7 eV too high on average, and Al₂O₃'s and HfO₂'s on silicon 0.9 to 2.3 eV too high. Nine of the alloy channels weren't compared, SiGe among them. The channel's gap, which the barrier for electrons subtracts, is unchecked, as are the density, the permittivity and the bonds.", "properties": {}}, "caveats": ["By our own rule, a cell is partly crystallised if its cations' strongest Bragg peak is over half a perfect crystal's. Glassy ones have 0.15 to 0.4 of it, and some lie between.", "The hybrid's gaps of these glasses can miss those of real films by about 2 eV either way. Silica's is 9.9 eV against a measured 8.9 (Afanas'ev and Stesmans, 2000)."], "quench_ps": 13.8, "partly_crystallised": false, "density_g_cm3": 5.721, "optical_permittivity_zz": 3.052, "gap_ev": {"r2scan": 4.213, "hse06": 5.298, "dielectric_dependent_pbe0": 6.791, "dielectric_dependent_pbe0_with_vibrations": 6.452}, "cations": {"Al": {"anions_around": 4.214, "median_bond_angstrom": 1.782}, "Lu": {"anions_around": 6.333, "median_bond_angstrom": 2.241}}, "largest_force_left_ev_angstrom": 0.038, "structure_from_learned_potential": {"lattice_angstrom": [[11.343, 0.0, 0.0], [0.0, 11.343, 0.0], [0.0, 0.0, 11.343]], "sites_fractional": [["Al", 0.8679, 0.2596, 0.855], ["O", 0.8263, 0.2537, 0.003], ["O", 0.1836, 0.6422, 0.3519], ["O", 0.4194, 0.8826, 0.2108], ["O", 0.2804, 0.4976, 0.5645], ["O", 0.5568, 0.4942, 0.6528], ["Al", 0.2688, 0.8026, 0.7682], ["Al", 0.6155, 0.6576, 0.8815], ["O", 0.15, 0.2822, 0.679], ["Lu", 0.4696, 0.0684, 0.2062], ["O", 0.0304, 0.5052, 0.4838], ["O", 0.9868, 0.1569, 0.845], ["Lu", 0.3389, 0.6181, 0.966], ["Lu", 0.2632, 0.3352, 0.9176], ["Lu", 0.8044, 0.8484, 0.0087], ["O", 0.0385, 0.0848, 0.112], ["O", 0.3504, 0.3924, 0.7529], ["Lu", 0.312, 0.3086, 0.2337], ["O", 0.6724, 0.1219, 0.1557], ["O", 0.8203, 0.0011, 0.3959], ["Al", 0.2533, 0.5638, 0.24], ["Al", 0.0453, 0.3736, 0.1405], ["O", 0.8571, 0.6181, 0.3606], ["O", 0.4522, 0.8536, 0.548], ["Al", 0.4996, 0.3685, 0.7212], ["Al", 0.2811, 0.8266, 0.176], ["O", 0.8171, 0.6869, 0.1367], ["O", 0.7521, 0.3776, 0.2151], ["O", 0.8513, 0.9276, 0.1634], ["O", 0.2848, 0.111, 0.567], ["O", 0.7297, 0.2135, 0.3546], ["O", 0.5091, 0.5524, 0.9239], ["O", 0.998, 0.0169, 0.6101], ["O", 0.9588, 0.2699, 0.4915], ["Al", 0.6402, 0.2657, 0.2231], ["Lu", 0.5087, 0.8276, 0.3648], ["O", 0.1484, 0.7265, 0.543], ["O", 0.0578, 0.7122, 0.1234], ["O", 0.6723, 0.674, 0.5594], ["Al", 0.9661, 0.9927, 0.4579], ["Al", 0.2515, 0.5211, 0.7259], ["O", 0.704, 0.973, 0.9103], ["Lu", 0.9991, 0.3858, 0.637], ["O", 0.9397, 0.6506, 0.9285], ["O", 0.5795, 0.2815, 0.8197], ["O", 0.4897, 0.2528, 0.2619], ["Al", 0.6645, 0.5166, 0.5441], ["Al", 0.0582, 0.6991, 0.6688], ["O", 0.5522, 0.0177, 0.384], ["O", 0.9895, 0.8449, 0.4118], ["Al", 0.1289, 0.7843, 0.3949], ["Al", 0.6612, 0.6726, 0.1469], ["Al", 0.1693, 0.5735, 0.4932], ["Lu", 0.8373, 0.7958, 0.3004], ["O", 0.2165, 0.5123, 0.8854], ["Al", 0.8439, 0.5414, 0.8691], ["O", 0.106, 0.2967, 0.0201], ["O", 0.767, 0.1705, 0.7759], ["Lu", 0.1585, 0.0902, 0.6993], ["Al", 0.9451, 0.6184, 0.0836], ["Al", 0.6892, 0.0833, 0.4299], ["O", 0.9318, 0.4641, 0.0903], ["Al", 0.063, 0.2348, 0.3825], ["O", 0.6528, 0.7677, 0.2696], ["O", 0.1136, 0.7922, 0.7728], ["O", 0.4689, 0.0819, 0.0161], ["O", 0.6611, 0.0981, 0.5766], ["O", 0.6281, 0.4601, 0.4062], ["O", 0.7351, 0.5068, 0.9748], ["O", 0.4884, 0.2478, 0.6182], ["O", 0.3278, 0.6627, 0.7321], ["O", 0.6134, 0.3263, 0.0642], ["O", 0.7501, 0.8772, 0.702], ["O", 0.1946, 0.8833, 0.2963], ["O", 0.8943, 0.4051, 0.8042], ["O", 0.2065, 0.2895, 0.3951], ["Al", 0.0748, 0.1507, 0.9767], ["O", 0.9105, 0.6953, 0.6191], ["Lu", 0.087, 0.8055, 0.9657], ["Lu", 0.4762, 0.6802, 0.608], ["Lu", 0.83, 0.3755, 0.3799], ["O", 0.1691, 0.4479, 0.1883], ["O", 0.2974, 0.9523, 0.7483], ["Lu", 0.3312, 0.9921, 0.9379], ["Lu", 0.301, 0.2986, 0.5614], ["O", 0.0498, 0.0781, 0.3486], ["O", 0.9816, 0.2907, 0.2582], ["O", 0.3704, 0.4784, 0.2985], ["O", 0.539, 0.0392, 0.7567], ["O", 0.8146, 0.4719, 0.5578], ["O", 0.3031, 0.6748, 0.1436], ["O", 0.3774, 0.4046, 0.0491], ["O", 0.0975, 0.5515, 0.6926], ["Al", 0.7641, 0.7291, 0.6686], ["Al", 0.6222, 0.9119, 0.7904], ["O", 0.2122, 0.1305, 0.8977], ["O", 0.2793, 0.1186, 0.2109], ["Lu", 0.635, 0.1555, 0.9661], ["O", 0.2915, 0.7951, 0.9238], ["Al", 0.6197, 0.1732, 0.7047], ["O", 0.7446, 0.6349, 0.7909], ["Al", 0.78, 0.3911, 0.0665], ["Al", 0.902, 0.5916, 0.499], ["Lu", 0.8754, 0.0085, 0.7629], ["Al", 0.152, 0.0263, 0.2119], ["O", 0.4727, 0.6508, 0.4177], ["O", 0.5531, 0.7703, 0.7856], ["O", 0.6377, 0.7409, 0.0096], ["O", 0.9489, 0.9145, 0.9076], ["Al", 0.5133, 0.5307, 0.3276], ["Lu", 0.4542, 0.0349, 0.5797], ["O", 0.206, 0.9274, 0.0795], ["Lu", 0.8643, 0.1042, 0.211], ["Al", 0.5284, 0.4519, 0.046], ["O", 0.5633, 0.5517, 0.1719]]}, "structure_after_r2scan": {"lattice_angstrom": [[11.335, -0.126, 0.106], [-0.126, 11.2, 0.021], [0.106, 0.021, 11.455]], "sites_fractional": [["Al", 0.8682, 0.2588, 0.8544], ["O", 0.8234, 0.2556, 0.0001], ["O", 0.1911, 0.6489, 0.3415], ["O", 0.4168, 0.878, 0.223], ["O", 0.2834, 0.5048, 0.5677], ["O", 0.5606, 0.486, 0.657], ["Al", 0.27, 0.8153, 0.7532], ["Al", 0.6342, 0.6338, 0.8919], ["O", 0.1464, 0.2832, 0.6704], ["Lu", 0.4667, 0.0672, 0.212], ["O", 0.0403, 0.5149, 0.4867], ["O", 0.9847, 0.155, 0.8437], ["Lu", 0.3609, 0.6452, 0.9431], ["Lu", 0.259, 0.3443, 0.9244], ["Lu", 0.8076, 0.8467, 0.012], ["O", 0.0371, 0.0835, 0.1106], ["O", 0.3449, 0.3939, 0.754], ["Lu", 0.3109, 0.3092, 0.2362], ["O", 0.6709, 0.1218, 0.1593], ["O", 0.8149, 0.998, 0.4008], ["Al", 0.2549, 0.5683, 0.2258], ["Al", 0.0416, 0.3746, 0.137], ["O", 0.861, 0.608, 0.3579], ["O", 0.4535, 0.8478, 0.5577], ["Al", 0.4947, 0.3624, 0.7286], ["Al", 0.2802, 0.8302, 0.1724], ["O", 0.8147, 0.683, 0.1385], ["O", 0.7527, 0.3796, 0.2131], ["O", 0.8454, 0.9276, 0.1667], ["O", 0.277, 0.1128, 0.5557], ["O", 0.7275, 0.2127, 0.3566], ["O", 0.5128, 0.5358, 0.9293], ["O", 0.9918, 0.0169, 0.6087], ["O", 0.9545, 0.2743, 0.487], ["Al", 0.6403, 0.2656, 0.2265], ["Lu", 0.5085, 0.8259, 0.3728], ["O", 0.1559, 0.73, 0.5357], ["O", 0.0519, 0.7247, 0.1256], ["O", 0.6761, 0.6712, 0.5614], ["Al", 0.9611, 0.9916, 0.4585], ["Al", 0.2491, 0.5257, 0.7286], ["O", 0.7063, 0.9662, 0.9122], ["Lu", 0.9996, 0.3883, 0.6317], ["O", 0.9494, 0.6532, 0.9316], ["O", 0.5714, 0.2726, 0.8252], ["O", 0.4887, 0.2563, 0.2657], ["Al", 0.6668, 0.5121, 0.5457], ["Al", 0.0635, 0.7011, 0.6621], ["O", 0.5484, 0.0183, 0.3879], ["O", 0.9872, 0.8423, 0.4129], ["Al", 0.1277, 0.7869, 0.3898], ["Al", 0.6583, 0.6696, 0.1516], ["Al", 0.1837, 0.5781, 0.4817], ["Lu", 0.8373, 0.7908, 0.3], ["O", 0.2296, 0.5273, 0.8914], ["Al", 0.859, 0.5424, 0.8658], ["O", 0.0957, 0.2987, 0.0143], ["O", 0.7645, 0.1686, 0.778], ["Lu", 0.1529, 0.0925, 0.6926], ["Al", 0.9457, 0.621, 0.0858], ["Al", 0.6848, 0.0826, 0.4363], ["O", 0.9303, 0.4656, 0.0879], ["Al", 0.0598, 0.2374, 0.3808], ["O", 0.6514, 0.7611, 0.2757], ["O", 0.1152, 0.8025, 0.7618], ["O", 0.4706, 0.0769, 0.0248], ["O", 0.6527, 0.0949, 0.582], ["O", 0.6257, 0.457, 0.4098], ["O", 0.7411, 0.511, 0.9665], ["O", 0.4798, 0.2398, 0.6283], ["O", 0.3273, 0.6704, 0.7318], ["O", 0.6152, 0.3268, 0.0651], ["O", 0.7463, 0.8739, 0.7037], ["O", 0.1876, 0.8876, 0.288], ["O", 0.8999, 0.404, 0.801], ["O", 0.2016, 0.2983, 0.3971], ["Al", 0.0713, 0.149, 0.9736], ["O", 0.9159, 0.6991, 0.6132], ["Lu", 0.092, 0.8051, 0.9603], ["Lu", 0.4803, 0.6721, 0.613], ["Lu", 0.8292, 0.3802, 0.3764], ["O", 0.1678, 0.4487, 0.1823], ["O", 0.3018, 0.9666, 0.7319], ["Lu", 0.3378, 0.0051, 0.9257], ["Lu", 0.3003, 0.3014, 0.5587], ["O", 0.0438, 0.0793, 0.3479], ["O", 0.9802, 0.2914, 0.2565], ["O", 0.3663, 0.4859, 0.2953], ["O", 0.5352, 0.0272, 0.7692], ["O", 0.8175, 0.4719, 0.5559], ["O", 0.3028, 0.68, 0.124], ["O", 0.3741, 0.3804, 0.0593], ["O", 0.0958, 0.5542, 0.7027], ["Al", 0.7696, 0.727, 0.6669], ["Al", 0.6201, 0.8985, 0.7988], ["O", 0.2103, 0.1361, 0.8935], ["O", 0.2769, 0.1207, 0.214], ["Lu", 0.6364, 0.1515, 0.9703], ["O", 0.2937, 0.8152, 0.9066], ["Al", 0.6156, 0.1653, 0.7124], ["O", 0.759, 0.6336, 0.7894], ["Al", 0.7755, 0.3933, 0.0636], ["Al", 0.9079, 0.5934, 0.4959], ["Lu", 0.8724, 0.0058, 0.7661], ["Al", 0.1494, 0.0269, 0.2067], ["O", 0.4734, 0.6454, 0.4259], ["O", 0.5557, 0.7501, 0.8002], ["O", 0.6383, 0.7327, 0.0132], ["O", 0.9533, 0.915, 0.9089], ["Al", 0.5118, 0.528, 0.3324], ["Lu", 0.4425, 0.0325, 0.5896], ["O", 0.2141, 0.9328, 0.074], ["Lu", 0.8606, 0.1043, 0.217], ["Al", 0.5176, 0.4426, 0.0561], ["O", 0.5609, 0.5454, 0.1761]]}, "run_times": ["r²SCAN and HSE06 on the channel's crystal in our DFT code (8 atoms): 64 s on 16 vCPUs (AMD EPYC).", "melt, quench and vibrations of the glass with PET-MAD, 6 runs (115 atoms): 1,601 to 2,385 s each on 4 vCPUs (AMD EPYC, Intel Xeon).", "r²SCAN relaxation of the glass in our DFT code, 6 runs (115 atoms): 140 to 464 s each on 16 vCPUs (AMD EPYC, Intel Xeon).", "levels of the glass in our DFT code, once with HSE06 and twice with dielectric-dependent PBE0, 6 runs (115 atoms): 364 to 655 s each on 16 vCPUs (AMD EPYC, Intel Xeon).", "melt and quench of the insulator on the channel with PET-MAD, 10 runs (270 atoms): 720 to 1,387 s each on 16 vCPUs (AMD EPYC, Intel Xeon).", "r²SCAN relaxation of the stack in our DFT code, 10 runs (270 atoms): 341 to 865 s each on 16 vCPUs (AMD EPYC, Intel Xeon)."]}